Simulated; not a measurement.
{"material": "amorphous SiO₂/largely crystalline HfO₂ with an oxide layer of 50% Mo and 50% Ta", "family": "dipole layers between amorphous silica and largely crystalline hafnia", "design": {"dopant": "Mo", "codopant": "Ta", "share": 50}, "added_cations_1e14_per_cm2": {"Mo": 3.63, "Ta": 3.63}, "method": "Learned potentials made this structure. NEP89 quenched the two films, and PET-MAD relaxed them, and then, with every mass set to 25 u, melted the middle of the stack at 5000 K, held it at 3200 K for 4.5 ps, cooled it to 1400 K in 9 ps and then to 100 K, and relaxed it. r²SCAN at 500 eV (PAW, Γ point, dipole correction) then relaxed it for up to 12 steps, towards 0.12 eV/Å. Atoms tagged 0 stayed where the potentials put them, and those tagged 2 moved as one body. The undoped stacks' and crystalline oxides' values were calculated beforehand in the DFT code, with the same PAW files. A threshold shift is the vacuum step of a blank, which is the same stack with a layer of HfO₂, less this stack's.", "check_against_measurements": "This method missed its check: for six elements, differences between mean shifts were 0.32 V off, where 0.25 was allowed and predicting no change gives 0.44. That supports a large change's direction, and not its size. The other quantities are unchecked. No measured shift was compared for Mo.", "limits": "There is no silicon channel, gate metal or fixed charge, and the layer was put at the interface by hand. The potentials have no explicit long-range electrostatics. PET-MAD's energies favour large dipoles more than r²SCAN's do, so it probably exaggerates differences between layers. The slab's free faces can set its gap. The melt's height is fixed by an assumed volume for each oxide, which the added thickness mostly repeats.", "note": "This is one small glass. Its step scatters from glass to glass by 0.6 to 1.2 V, depending on the layer, so only the mean of many is a prediction. A state's shares are as the DFT code divides it among the atoms, and another division would give other shares.", "zero_of_the_shifts": "The blank only adds HfO₂ to HfO₂, which should shift nothing, yet its vacuum step lies 0.26 ± 0.05 V from that of the stack with no layer, for an unknown cause. So the zero of these shifts is unsure by about that much, and those from the blank were mostly more negative than the measured ones.", "threshold_shift_of_all_cells_V": {"mean": -0.344, "standard_error": 0.074, "cells": 125, "mean_from_the_stack_with_no_layer": -0.078}, "r2SCAN": {"vacuum_step_hafnia_less_silica_eV": -1.468, "slab_gap_eV": 2.538, "highest_filled_state_shares": {"O": 0.95, "Si": 0.01, "Hf": 0.04, "Ta": 0.0, "Mo": 0.0}, "lowest_empty_state_shares": {"O": 0.4, "Si": 0.02, "Hf": 0.0, "Ta": 0.01, "Mo": 0.56}, "threshold_shift_V": -0.918, "largest_force_left_eV_per_angstrom": 0.092, "dopants": {"Mo": {"effective_coordination_number": 3.86, "oxygen_bond_angstrom": 1.774, "share_of_its_oxygens_on_Si": 0.29, "share_of_its_oxygens_on_Hf": 0.24}, "Ta": {"effective_coordination_number": 4.6, "oxygen_bond_angstrom": 1.914, "share_of_its_oxygens_on_Si": 0.47, "share_of_its_oxygens_on_Hf": 0.18}}, "Si_O_Si_bridges": 41, "oxygens_on_one_Si": 14, "O_O_bonds": 0}, "structure_from_the_learned_potentials": {"cell_angstrom": [10.5, 10.5, 30.0], "elements": "O Si Si Si O O O Si O O O Si Si O Si O Si Si Si O Si O O Si O O O Si Si O O O O O Si O O Si O O Si O O O O Si O O Si O O O O Si O Si O O O Si Si O O Si O O O O O O O O Hf O O Hf O O O O Hf O O Hf Hf O Hf O O O Hf O Hf O O O O O Hf O Hf O O O Hf O O Hf O O Hf Hf O O Hf O O O O Hf Hf O O O O Hf O Hf O O Hf O O O Hf O O O Hf O Hf O O Hf O Ta O O Ta Mo O O O O O Mo O O O Ta O O O Mo O O Ta O O O O O Mo O", "tags": "111000111110010001101110010110011100010110000011001010110000011100100001212122111212211222111112212121112212111121222211221111222212112222221121111111111111111111111111111111", "positions_angstrom": [[2.079, 10.211, 13.018], [3.987, 4.27, 11.256], [6.367, 7.429, 8.992], [1.159, 3.825, 5.816], [6.919, 7.622, 5.831], [6.469, 1.469, 6.053], [10.065, 4.102, 9.737], [8.874, 3.487, 10.682], [8.513, 7.369, 16.289], [6.241, 2.581, 13.254], [2.233, 7.912, 11.734], [8.874, 3.632, 6.141], [10.361, 4.846, 8.316], [1.64, 9.99, 10.359], [3.841, 4.795, 5.619], [1.033, 4.197, 7.402], [7.846, 0.888, 6.73], [7.201, 1.169, 9.749], [4.698, 9.955, 9.748], [4.77, 3.497, 5.22], [6.886, 5.567, 11.46], [7.815, 0.423, 11.073], [5.475, 5.95, 15.286], [8.081, 8.376, 6.715], [1.217, 0.791, 8.052], [8.212, 4.702, 11.499], [1.856, 8.238, 7.233], [6.491, 2.073, 16.256], [0.587, 10.419, 9.244], [8.982, 2.022, 6.434], [10.392, 9.069, 8.685], [5.464, 4.843, 11.635], [5.492, 8.549, 9.729], [7.042, 6.51, 12.822], [2.26, 1.358, 6.95], [3.602, 4.779, 7.218], [3.718, 9.927, 8.443], [9.335, 0.859, 11.507], [2.317, 4.683, 5.027], [7.652, 2.74, 9.877], [2.484, 9.514, 11.616], [7.567, 8.204, 8.274], [1.594, 2.268, 5.801], [10.159, 4.002, 5.189], [4.715, 6.122, 5.298], [6.066, 3.047, 6.104], [2.872, 5.36, 11.709], [5.619, 0.794, 9.718], [0.318, 7.854, 7.709], [0.245, 6.421, 8.482], [10.05, 0.821, 10.045], [8.157, 9.908, 6.174], [9.97, 10.496, 12.7], [4.162, 3.597, 8.161], [9.419, 2.459, 11.816], [2.724, 6.672, 12.638], [7.372, 3.883, 5.579], [3.384, 2.216, 7.762], [7.768, 0.681, 8.316], [3.17, 9.232, 7.066], [5.41, 7.195, 6.308], [3.952, 4.018, 9.676], [6.904, 6.424, 10.113], [2.478, 1.051, 17.064], [5.585, 6.609, 7.823], [2.811, 0.039, 6.173], [3.988, 9.927, 11.202], [9.612, 7.793, 6.588], [8.996, 4.578, 7.464], [4.389, 8.449, 6.376], [5.712, 3.369, 7.675], [2.022, 6.57, 14.05], [4.244, 0.01, 24.544], [7.288, 10.405, 19.453], [5.717, 0.011, 23.159], [3.265, 0.058, 20.791], [2.952, 8.767, 24.916], [8.237, 7.009, 22.965], [9.609, 1.767, 21.064], [4.362, 5.052, 20.679], [0.455, 1.89, 19.524], [8.24, 3.51, 22.966], [7.093, 8.659, 21.314], [4.245, 3.51, 24.547], [6.829, 5.263, 23.451], [10.175, 5.382, 17.47], [0.528, 5.232, 19.576], [5.712, 7.011, 23.157], [0.146, 1.76, 24.967], [0.145, 8.761, 24.97], [6.038, 1.549, 19.672], [9.739, 3.562, 19.372], [8.394, 3.547, 20.885], [9.709, 8.676, 21.051], [1.843, 5.223, 21.36], [2.991, 0.011, 22.959], [5.392, 8.759, 24.972], [4.352, 1.973, 20.783], [9.496, 3.51, 24.548], [0.116, 3.058, 14.817], [1.578, 5.265, 23.445], [1.82, 1.683, 21.223], [1.793, 3.6, 19.338], [7.337, 5.159, 17.572], [1.582, 1.762, 23.444], [0.461, 7.014, 23.154], [9.646, 5.344, 21.061], [6.832, 1.76, 23.452], [9.516, 0.5, 15.217], [2.692, 2.672, 16.86], [5.849, 8.774, 19.618], [8.482, 7.042, 20.904], [5.716, 3.511, 23.16], [7.323, 7.056, 19.162], [1.581, 8.763, 23.443], [0.466, 0.012, 23.154], [0.143, 5.262, 24.97], [5.39, 5.262, 24.973], [1.834, 6.883, 19.494], [3.071, 3.527, 20.888], [9.494, 7.011, 24.547], [8.243, 0.004, 22.967], [4.757, 7.063, 19.29], [7.925, 2.802, 15.91], [10.426, 2.058, 17.441], [8.675, 10.448, 20.882], [2.989, 3.513, 22.963], [9.499, 0.008, 24.546], [8.203, 5.263, 24.921], [8.206, 1.763, 24.922], [0.617, 8.672, 19.348], [2.949, 5.267, 24.916], [7.163, 1.682, 21.381], [7.089, 5.406, 21.267], [6.83, 8.761, 23.45], [2.985, 7.02, 22.961], [0.464, 3.513, 23.155], [2.953, 1.764, 24.916], [4.242, 7.012, 24.545], [5.393, 1.76, 24.973], [3.35, 6.911, 20.779], [4.334, 8.738, 21.115], [8.203, 8.76, 24.923], [5.953, 5.339, 19.272], [1.836, 9.084, 20.922], [3.688, 4.172, 16.358], [6.792, 3.503, 19.679], [3.908, 0.343, 16.834], [0.639, 10.248, 14.274], [5.752, 7.029, 14.007], [3.648, 8.4, 15.581], [4.316, 7.143, 12.959], [6.229, 1.921, 17.788], [10.151, 10.469, 19.321], [3.584, 4.008, 14.417], [4.604, 2.514, 13.695], [2.082, 0.721, 18.624], [1.317, 8.311, 17.375], [1.578, 0.542, 15.773], [2.068, 7.487, 15.86], [6.473, 0.575, 15.627], [5.279, 2.972, 15.657], [2.597, 5.756, 16.506], [9.653, 2.163, 15.871], [3.764, 2.865, 12.017], [0.636, 8.536, 14.81], [5.17, 9.737, 16.036], [5.848, 8.911, 17.464], [4.232, 0.899, 14.163], [6.148, 8.635, 14.581], [4.713, 4.515, 17.874], [9.772, 7.102, 19.142], [8.66, 6.334, 17.619], [4.712, 10.453, 19.395]]}, "structure_after_r2SCAN": {"cell_angstrom": [10.5, 10.5, 30.0], "elements": "O Si Si Si O O O Si O O O Si Si O Si O Si Si Si O Si O O Si O O O Si Si O O O O O Si O O Si O O Si O O O O Si O O Si O O O O Si O Si O O O Si Si O O Si O O O O O O O O Hf O O Hf O O O O Hf O O Hf Hf O Hf O O O Hf O Hf O O O O O Hf O Hf O O O Hf O O Hf O O Hf Hf O O Hf O O O O Hf Hf O O O O Hf O Hf O O Hf O O O Hf O O O Hf O Hf O O Hf O Ta O O Ta Mo O O O O O Mo O O O Ta O O O Mo O O Ta O O O O O Mo O", "tags": "111000111110010001101110010110011100010110000011001010110000011100100001212122111212211222111112212121112212111121222211221111222212112222221121111111111111111111111111111111", "positions_angstrom": [[2.155, 10.309, 12.995], [3.982, 4.33, 11.244], [6.367, 7.433, 8.992], [1.159, 3.825, 5.816], [6.919, 7.622, 5.831], [6.469, 1.469, 6.053], [10.064, 4.116, 9.744], [8.872, 3.502, 10.689], [8.565, 7.551, 16.188], [6.313, 2.707, 13.175], [2.253, 7.977, 11.715], [8.874, 3.632, 6.141], [10.361, 4.846, 8.316], [1.637, 10.044, 10.357], [3.841, 4.795, 5.619], [1.033, 4.197, 7.402], [7.846, 0.888, 6.73], [7.206, 1.182, 9.744], [4.713, 9.97, 9.731], [4.77, 3.497, 5.22], [6.896, 5.604, 11.478], [7.817, 0.436, 11.069], [5.496, 6.121, 15.327], [8.081, 8.376, 6.715], [1.217, 0.791, 8.052], [8.206, 4.712, 11.516], [1.856, 8.238, 7.233], [6.617, 2.26, 16.188], [0.576, 10.428, 9.238], [8.982, 2.022, 6.434], [10.392, 9.069, 8.685], [5.463, 4.892, 11.616], [5.497, 8.558, 9.724], [7.044, 6.547, 12.837], [2.26, 1.358, 6.95], [3.602, 4.779, 7.218], [3.718, 9.927, 8.443], [9.343, 0.866, 11.487], [2.317, 4.683, 5.027], [7.655, 2.752, 9.88], [2.505, 9.576, 11.596], [7.567, 8.204, 8.274], [1.594, 2.268, 5.801], [10.159, 4.002, 5.189], [4.715, 6.122, 5.298], [6.066, 3.047, 6.104], [2.879, 5.434, 11.694], [5.624, 0.814, 9.694], [0.318, 7.854, 7.709], [0.245, 6.421, 8.482], [10.029, 0.841, 10.012], [8.157, 9.908, 6.174], [10.03, 10.489, 12.634], [4.162, 3.597, 8.161], [9.432, 2.466, 11.81], [2.743, 6.747, 12.631], [7.372, 3.883, 5.579], [3.384, 2.216, 7.762], [7.768, 0.681, 8.316], [3.17, 9.232, 7.066], [5.41, 7.195, 6.308], [3.935, 4.039, 9.671], [6.922, 6.447, 10.121], [2.583, 1.255, 16.973], [5.585, 6.609, 7.823], [2.811, 0.039, 6.173], [4.008, 9.971, 11.183], [9.612, 7.793, 6.588], [8.996, 4.578, 7.464], [4.389, 8.449, 6.376], [5.712, 3.369, 7.675], [2.029, 6.696, 14.04], [4.347, 0.232, 24.476], [7.382, 10.614, 19.389], [5.82, 0.233, 23.091], [3.367, 0.285, 20.734], [3.055, 8.989, 24.848], [8.34, 7.231, 22.897], [9.709, 1.998, 20.99], [4.453, 5.263, 20.607], [0.545, 2.116, 19.442], [8.343, 3.732, 22.898], [7.184, 8.874, 21.242], [4.347, 3.732, 24.479], [6.932, 5.485, 23.383], [10.282, 5.635, 17.396], [0.621, 5.454, 19.498], [5.815, 7.233, 23.089], [0.248, 1.982, 24.899], [0.248, 8.983, 24.902], [6.138, 1.764, 19.602], [9.83, 3.789, 19.295], [8.494, 3.77, 20.816], [9.808, 8.898, 20.994], [1.94, 5.438, 21.29], [3.094, 0.233, 22.891], [5.495, 8.981, 24.904], [4.441, 2.202, 20.691], [9.599, 3.732, 24.48], [0.234, 3.548, 14.85], [1.681, 5.487, 23.377], [1.916, 1.912, 21.15], [1.889, 3.827, 19.258], [7.452, 5.348, 17.526], [1.685, 1.984, 23.376], [0.563, 7.236, 23.086], [9.741, 5.574, 20.981], [6.935, 1.982, 23.384], [9.658, 0.918, 14.998], [2.8, 2.873, 16.753], [5.929, 8.994, 19.548], [8.57, 7.271, 20.836], [5.819, 3.733, 23.092], [7.417, 7.275, 19.072], [1.684, 8.985, 23.375], [0.568, 0.234, 23.086], [0.246, 5.484, 24.902], [5.493, 5.484, 24.905], [1.912, 7.114, 19.458], [3.158, 3.746, 20.819], [9.597, 7.233, 24.479], [8.345, 0.226, 22.899], [4.852, 7.274, 19.229], [8.008, 3.058, 15.813], [10.503, 2.28, 17.36], [8.771, 10.675, 20.813], [3.092, 3.735, 22.895], [9.602, 0.23, 24.478], [8.306, 5.485, 24.853], [8.308, 1.985, 24.854], [0.7, 8.901, 19.295], [3.052, 5.489, 24.848], [7.264, 1.889, 21.309], [7.182, 5.639, 21.194], [6.933, 8.983, 23.382], [3.088, 7.242, 22.893], [0.567, 3.735, 23.087], [3.056, 1.986, 24.848], [4.344, 7.234, 24.477], [5.496, 1.982, 24.905], [3.447, 7.122, 20.713], [4.426, 8.954, 21.05], [8.306, 8.982, 24.855], [6.05, 5.55, 19.207], [1.928, 9.332, 20.85], [3.813, 4.379, 16.286], [6.876, 3.719, 19.642], [4.017, 0.537, 16.779], [0.709, 10.4, 14.229], [5.775, 7.156, 14.003], [3.703, 8.58, 15.517], [4.338, 7.192, 12.951], [6.403, 2.124, 17.727], [10.234, 10.695, 19.257], [3.724, 4.218, 14.338], [4.693, 2.65, 13.666], [2.158, 0.948, 18.527], [1.417, 8.51, 17.334], [1.671, 0.728, 15.708], [2.134, 7.659, 15.824], [6.6, 0.758, 15.568], [5.38, 3.13, 15.598], [2.719, 5.954, 16.493], [9.772, 2.529, 15.781], [3.77, 2.931, 12.025], [0.65, 8.708, 14.824], [5.263, 9.936, 15.943], [5.924, 9.116, 17.382], [4.331, 1.034, 14.155], [6.179, 8.798, 14.479], [4.82, 4.681, 17.823], [9.848, 7.339, 19.065], [8.742, 6.56, 17.546], [4.806, 10.668, 19.332]]}, "run_times": ["melt and quench of 2 cells with the learned potential PET-MAD, 64 runs (174 atoms): 3,138 to 5,772 s each on 4 vCPUs (AMD EPYC, Intel Xeon).", "r²SCAN relaxation, 128 runs (174 atoms): 139 to 947 s each on 16 vCPUs (AMD EPYC, Intel Xeon).", "HSE06 single point, 4 runs (174 atoms): 534 to 1,585 s each on 16 vCPUs (AMD EPYC, Intel Xeon)."]}